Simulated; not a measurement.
{"formula": "La8Rh3Pt2", "space_group": "C2/m", "property": "relaxed structure and formation energy", "method": {"name": "r²SCAN", "program": "our DFT code", "known_error": "On alloys and other crystals with few anions or none in our tests, it missed measured formation enthalpies by 0.05 eV per atom and volumes by 1.5% on average. Its competing phases and elements may have used any of our builds. Put on one zero, their energies agreed within 0.13 meV per atom in nine of ten, but about one magnetic run in fifty ended in another state."}, "notes": ["A learned potential took the relaxation's first steps, and DFT finished it. No distortion of lower symmetry was looked for, except any that an order of spins or orbitals brings, so the crystal may be unstable against one.", "The values with spin–orbit coupling rest on a further run, with no atom moved. All the others leave it out. In our tests on six compounds, our DFT code and VASP differed by 0.01 eV per atom on average in the coupling's effect on the formation energy.", "The hull is built from a list of measured and predicted phases of these elements, in the same method. Most of those were relaxed by a learned potential and then loosely by DFT, which in a few left the potential's cell as it was.", "In our tests the cohesive energies of 22 transition metals missed by 0.4 eV per atom on average, and a compound carries its elements' errors in proportion.", "The states at the Fermi level are averaged over about 0.1 eV.", "A label such as La1 counts that element's sites, in the structure's order.", "The formation energy is relative to double hcp La, fcc Rh and fcc Pt.", "Our list of phases has no other structure of this formula, so none was compared."], "values": {"formation_energy_eV_per_atom": -0.761, "energy_above_hull_meV_per_atom": 60, "cohesive_energy_eV_per_atom": 5.31, "band_gap_eV": 0.0, "states_at_fermi_level_per_eV_per_atom": 0.78, "unenhanced_sommerfeld_coefficient_mJ_per_K2_per_mol_of_atoms": 1.83, "density_g_per_cm3": 7.26, "volume_Å3_per_atom": 31.86, "magnetic_order": "none", "formation_energy_with_spin_orbit_eV_per_atom": -0.746, "band_gap_with_spin_orbit_eV": 0.0, "states_at_fermi_level_with_spin_orbit_per_eV_per_atom": 0.76, "dimensions_of_bonding": 3, "is_polar": false, "nearest_neighbours_Å": {"La–Rh": 2.81, "La–Pt": 2.99}, "neighbours": {"La1": "3 Rh (2 at 2.88 and 1 at 2.91 Å), 1 Pt at 3.06 Å and 10 La at 3.93 to 4.13 Å", "La2": "2 Rh at 2.81 Å, 1 Pt at 2.99 Å and 10 La at 3.99 to 4.12 Å", "La3": "2 Rh at 2.87 and 2.88 Å, 2 Pt at 3.01 and 3.03 Å and 3 La (1 at 3.76, 1 at 3.89 and 1 at 3.93 Å)", "Rh1": "6 La (4 at 2.87 and 2 at 2.91 Å) [octahedron, angles 85 to 95°]", "Rh2": "6 La (2 at 2.81 and 4 at 2.88 Å) [octahedron, angles 86 to 93°]", "Pt": "6 La at 2.99 to 3.06 Å [trigonal prism]"}, "shortest_distances_of_other_pairs_Å": {"Rh–Rh": 3.94}, "lowest_mixture_of_other_formulas": [{"formula": "La5Rh3", "space_group": "P-1", "share_of_atoms": 0.615, "formation_energy_eV_per_atom": -0.67, "structure_is_from": "Alexandria"}, {"formula": "La4Pt3", "space_group": "R-3c", "share_of_atoms": 0.299, "formation_energy_eV_per_atom": -1.126, "structure_is_from": "Alexandria"}, {"formula": "La7Pt3", "space_group": "P6_3mc", "share_of_atoms": 0.086, "formation_energy_eV_per_atom": -0.844, "structure_is_from": "the Materials Project"}], "energy_above_that_mixture_meV_per_atom": 60}, "structure": {"cell": {"a": 15.183, "b": 8.145, "c": 7.052, "beta": 108.23}, "sites": [["La", "4i", 0.1128, 0, 0.4188], ["La", "4i", 0.3895, 0, 0.5986], ["La", "8j", 0.1197, 0.2387, 0.9075], ["Rh", "2a", 0, 0, 0], ["Rh", "4h", 0, 0.2583, 0.5], ["Pt", "4i", 0.2569, 0, 0.8351]], "relaxed_in": "r²SCAN", "before_relaxation": {"source": "a calculated one from the Alexandria database", "space_group": "C2/m", "cell": {"a": 15.237, "b": 8.147, "c": 7.058, "beta": 108.15}, "sites": [["La", "4i", 0.1133, 0, 0.4189], ["La", "4i", 0.3886, 0, 0.5995], ["La", "8j", 0.1191, 0.2408, 0.9075], ["Rh", "2a", 0, 0, 0], ["Rh", "4h", 0, 0.2582, 0.5], ["Pt", "4i", 0.2558, 0, 0.8352]]}}, "notes_on_the_results": {"notes": ["No lower state came from starting with parallel or opposed spins."]}, "run_times": {"relaxation_and_ground_state": ["The learned potential PET-MAD, first guess at the structure, which DFT may not use (13 atoms): 13 s on 4 vCPUs (AMD EPYC).", "Our DFT code, r²SCAN single point, 2 runs (13 atoms): 19 s (84 k-points, light settings) and 30 s (30 k-points, spin-polarised) on 4 vCPUs (AMD EPYC).", "Our DFT code, r²SCAN single point, 10 runs (13 atoms): from 15 s to 68 s (both of those: 84 k-points, spin-polarised, light settings) on 16 vCPUs (Intel Xeon), summing to 5.3 min.", "Our DFT code, r²SCAN relaxation (13 atoms, 120 k-points, 5 steps): 49 s on 16 vCPUs (Intel Xeon).", "Our DFT code, r²SCAN single point with band energies (13 atoms, 120 k-points, bands at 150 k-points): 30 s on 16 vCPUs (Intel Xeon).", "Our DFT code, r²SCAN single point with density of states (13 atoms, 48 k-points, 384-point k-mesh for the density of states): 46 s on 16 vCPUs (Intel Xeon).", "Our DFT code, r²SCAN+SOC single point with density of states (13 atoms, 48 k-points, 384-point k-mesh for the density of states): 95 s on 16 vCPUs (Intel Xeon).", "Together these used 2.5 vCPU-hours."]}}